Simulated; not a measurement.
{"formula": "K3La3SnS8", "space_group": "R-3m", "property": "spin–orbit splittings at the band edges", "method": {"name": "r²SCAN with spin–orbit coupling", "program": "dft", "known_error": "In our tests on 11 semiconductors with no atom heavier than tellurium, r²SCAN's split-off energies were typically 5% under the measured ones (in Carrier and Wei, arXiv:cond-mat/0403409), while its gaps are usually too narrow, and its spin splittings have had only one test against measurement (Sakano et al., arXiv:1205.3005)."}, "notes": ["The bands, and so the gap, were made self-consistent with spin–orbit coupling, with no atom moved.", "The crystal has an inversion, which with time reversal keeps every level twofold, so no band's spins are split.", "The remaining notes are on the crystal's structure and ground state.", "The gap in r²SCAN+rVV10 is typically 20 to 30% too narrow, by our tests."], "structure": {"cell": {"a": 8.324, "c": 22.122}, "sites": [["K", "9d", 0.5, 0, 0.5], ["La", "9e", 0.5, 0, 0], ["Sn", "3a", 0, 0, 0], ["S", "6c", 0, 0, 0.2629], ["S", "18h", 0.151, 0.849, 0.0662]], "relaxed_in": "r²SCAN+rVV10", "starting_structure": "a calculated one from the Alexandria database"}, "values": {"r²SCAN_gap_without_the_coupling_eV": 1.25, "r²SCAN_gap_with_the_coupling_eV": 1.21, "valence_top_at": "Γ", "conduction_bottom_at": "Γ", "valence_spin_splitting_meV": 0, "valence_spin_splitting_coefficient_α_eV_Å": 0, "conduction_spin_splitting_meV": 0, "conduction_spin_splitting_coefficient_α_eV_Å": 0}, "ground_state": {"method": "r²SCAN+rVV10", "program": "dft", "energy_above_hull_meV_per_atom": 65, "magnetic_order": "none"}, "notes_on_the_results": {"notes": ["Without the coupling, neither edge is a threefold level that lies clear of the other bands, so no split-off energy is given."]}, "run_times": {"this_property": ["r²SCAN single point, 2 runs (15 atoms): 11 s (25 k-points) and 31 s (108 k-points) on 4 vCPUs (Intel Xeon).", "r²SCAN single point with band energies (15 atoms, 25 k-points, bands at 35 k-points): 11 s on 16 vCPUs (Intel Xeon).", "r²SCAN single point with band energies (15 atoms, 25 k-points, bands at 3 k-points): 14 s on 4 vCPUs (Intel Xeon).", "r²SCAN+SOC single point with band energies (15 atoms, 25 k-points, with a search for the band edges over many further k-points): 27 s on 16 vCPUs (Intel Xeon).", "Together these used 14 vCPU-minutes."]}}